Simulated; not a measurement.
{"material": "amorphous Tb₀.₆In₀.₄O₁.₅ on monolayer WSe₂", "family": "amorphous insulators on monolayer channels", "design": {"channel": "WSe2", "host": "Tb", "guest": "In", "share": 0.4, "nitrogen": 0}, "what": "one periodic stack of amorphous Tb₀.₆In₀.₄O₁.₅ and monolayer WSe₂, with two interfaces", "formula": "In20Tb30W12H8O79Se24", "method": "A stack is periodic, with one perfect trigonal prismatic sheet of 12 formula units between the two faces of a film of the insulator. The film was melted and quenched alone by the learned potential PET-MAD, with every mass set to 25 u, and four hydrogens on each face, which extra anions balance (two H₂O in an oxide). Restraints kept it within 21 Å, the anions apart, and each hydrogen on an anion near its face. That potential, with D3's dispersion, laid the sheet on the film and set the stack's height. Then r²SCAN+rVV10 relaxed its atoms for up to about eight steps at Γ, and r²SCAN at one other k-point lined up the sheet and the film's middle by the potentials at their atoms. The insulator's edges are medians over 6 cells of the glass alone, which PET-MAD quenched and r²SCAN relaxed. They are from PBE0 with 1/ε∞ of exact exchange, in one snapshot of PET-MAD's zero-point and 300 K vibrations. The sheet is cut from the 2H crystal, as r²SCAN+rVV10 relaxes that. Its edges are the free sheet's in HSE06, each moved as spin–orbit coupling moves r²SCAN's. The code is our DFT code, but for the crystal, the spin–orbit shifts and the glass's ε∞, which are VASP's.", "check_against_measurements": {"summary": "This method failed its check, against 20 barriers for holes by photoemission on MoS₂ and WS₂ of one or more layers. A change of insulator was 1.31 eV off (root mean square), where 0.5 was allowed and predicting no change gives 1.28. The values were 1.0 eV off, and the worst, one each of TiO₂ and ZnO, 2.5 eV. Three changes of channel on silica were 0.95 eV off, against 0.57. Six conduction edges by internal photoemission were from 0.4 eV too low to 1.4 eV too high. These figures are from before hydrogen was tethered to the anions in the melt. The channel's gap, which the barrier for electrons subtracts, is unchecked, as are the density, the permittivity and the bonds.", "properties": {}}, "known_limit": "Where our DFT code holds a lanthanide's 4f shell in the core, it uses pslibrary's PAW files with an added f projector. That projector was set by agreement with VASP, so a repeat in VASP isn't wholly independent.", "caveats": ["The barriers rest on the dipoles of the film's faces, which the potential and the assumed amount of hydrogen set, and the standard errors leave that out. The potential feels no long-range field, and nothing keeps a film unpolarised. So a stack's barriers are for the film's middle, between faces whose own can differ by 2 eV. An insulator that is grown on a sheet may meet it quite differently, and its screening of the sheet's gap isn't included.", "A stack has a gap if r²SCAN gives it over 0.3 eV at its one k-point. The others are averaged in, and the mean is unsound if they are the majority.", "The learned potential treated Tb as Y. DFT has Tb with its 4f shell in the core, so the edges leave out any 4f levels.", "By our own rule, a cell is partly crystallised if its cations' strongest Bragg peak is over half a perfect crystal's. Glassy ones have 0.15 to 0.4 of it, and some lie between.", "The hybrid's gaps of these glasses can miss those of real films by about 2 eV either way. Silica's is 9.9 eV against a measured 8.9 (Afanas'ev and Stesmans, 2000).", "The quick quench leaves defects in some films, such as molecules of water, or silicon with under four anions."], "this_stack": {"electron_barrier_ev": 0.806, "hole_barrier_ev": 1.687, "r2scan_gap_at_one_k_point_ev": 2.24}, "mean_of_all_stacks": {"electron_barrier_ev": 1.053, "hole_barrier_ev": 1.439, "percent_with_a_gap": 93.75}, "partly_crystallised": false, "strongest_bragg_peak_of_the_cations": 0.234, "closest_pair_across_without_hydrogen": {"atoms": "Se–O", "angstrom": 2.86}, "hydrogens_on_no_anion": 0, "oxygens_with_two_or_more_hydrogens": 0, "quench_ps": 15.0, "structure_from_learned_potential": {"lattice_angstrom": [[11.424, 0.0, 0.0], [-5.712, 9.894, 0.0], [0.0, 0.0, 24.884]], "sites_fractional": [["W", 0.1509, 0.6586, 0.0664], ["Se", 0.8143, 0.3219, 0.0006], ["Se", 0.8171, 0.3243, 0.1322], ["W", 0.3168, 0.9909, 0.0668], ["Se", 0.9844, 0.6615, 0.0012], ["Se", 0.9833, 0.6578, 0.1335], ["W", 0.1501, 0.1594, 0.0671], ["Se", 0.8182, 0.826, 0.9992], ["Se", 0.8146, 0.8239, 0.1335], ["W", 0.3162, 0.4914, 0.0656], ["Se", 0.9836, 0.1573, 0.9997], ["Se", 0.9826, 0.1583, 0.1336], ["W", 0.483, 0.8244, 0.0658], ["Se", 0.1487, 0.4911, 0.9991], ["Se", 0.1497, 0.4911, 0.1325], ["W", 0.483, 0.3248, 0.0658], ["Se", 0.1496, 0.9928, 0.0016], ["Se", 0.1504, 0.9924, 0.1341], ["W", 0.6502, 0.6591, 0.0652], ["Se", 0.316, 0.3238, 0.9991], ["Se", 0.3177, 0.3267, 0.1331], ["W", 0.8163, 0.9909, 0.0664], ["Se", 0.4827, 0.6581, 0.9983], ["Se", 0.483, 0.6574, 0.1323], ["W", 0.648, 0.1558, 0.0666], ["Se", 0.3166, 0.8251, 0.999], ["Se", 0.317, 0.824, 0.1333], ["W", 0.8164, 0.4918, 0.0664], ["Se", 0.4824, 0.1567, 0.9993], ["Se", 0.4826, 0.1588, 0.1331], ["W", 0.9825, 0.8262, 0.0675], ["Se", 0.6508, 0.4911, 0.9986], ["Se", 0.6494, 0.4924, 0.132], ["W", 0.9837, 0.3241, 0.0661], ["Se", 0.6501, 0.9912, 0.9992], ["Se", 0.649, 0.9901, 0.1331], ["O", 0.8241, 0.9956, 0.7628], ["O", 0.7589, 0.1154, 0.6011], ["Tb", 0.0661, 0.7623, 0.8135], ["O", 0.4992, 0.4404, 0.2935], ["O", 0.3266, 0.6722, 0.7485], ["Tb", 0.6058, 0.1937, 0.7526], ["O", 0.4742, 0.6758, 0.3297], ["O", 0.6706, 0.3377, 0.3429], ["Tb", 0.1218, 0.723, 0.6334], ["Tb", 0.7214, 0.0005, 0.6891], ["Tb", 0.4066, 0.7232, 0.8297], ["Tb", 0.673, 0.1721, 0.3835], ["Tb", 0.0009, 0.8973, 0.6924], ["O", 0.7012, 0.5689, 0.5438], ["In", 0.3471, 0.4764, 0.2974], ["In", 0.3283, 0.1177, 0.8523], ["O", 0.9965, 0.9042, 0.7856], ["Tb", 0.8695, 0.0377, 0.3419], ["In", 0.5584, 0.3836, 0.5807], ["Tb", 0.9693, 0.8141, 0.4071], ["O", 0.3557, 0.8303, 0.6443], ["O", 0.2738, 0.4544, 0.5468], ["O", 0.7659, 0.6378, 0.2603], ["Tb", 0.797, 0.3286, 0.6316], ["O", 0.0066, 0.0438, 0.4051], ["Tb", 0.7123, 0.6855, 0.629], ["O", 0.4358, 0.2523, 0.3913], ["Tb", 0.0557, 0.1329, 0.7832], ["O", 0.2872, 0.8232, 0.8189], ["O", 0.5722, 0.7716, 0.6673], ["Tb", 0.8153, 0.9801, 0.5654], ["O", 0.3396, 0.2321, 0.6065], ["In", 0.806, 0.4927, 0.2943], ["Tb", 0.994, 0.3774, 0.8424], ["Tb", 0.7583, 0.7747, 0.7962], ["O", 0.9845, 0.5304, 0.788], ["O", 0.2307, 0.5246, 0.8637], ["O", 0.2069, 0.492, 0.2551], ["O", 0.8174, 0.5886, 0.3732], ["O", 0.9803, 0.3126, 0.4819], ["In", 0.2937, 0.3821, 0.6241], ["In", 0.9033, 0.6384, 0.5323], ["O", 0.4817, 0.6938, 0.4642], ["O", 0.9212, 0.4774, 0.8996], ["In", 0.4423, 0.5983, 0.7088], ["O", 0.8307, 0.8347, 0.35], ["O", 0.0729, 0.2026, 0.3083], ["O", 0.6567, 0.3424, 0.2359], ["O", 0.3729, 0.375, 0.7107], ["O", 0.2461, 0.2373, 0.8292], ["O", 0.631, 0.8477, 0.8501], ["O", 0.6084, 0.2302, 0.5745], ["O", 0.8269, 0.6417, 0.8307], ["O", 0.1718, 0.9364, 0.8813], ["O", 0.4908, 0.3382, 0.4972], ["In", 0.1697, 0.0558, 0.5714], ["O", 0.9453, 0.7401, 0.6075], ["O", 0.4703, 0.1042, 0.6791], ["O", 0.3217, 0.823, 0.2796], ["O", 0.6405, 0.7778, 0.5611], ["Tb", 0.831, 0.5428, 0.7253], ["Tb", 0.7279, 0.425, 0.8557], ["O", 0.7031, 0.4544, 0.6509], ["In", 0.3266, 0.627, 0.3956], ["O", 0.3722, 0.8296, 0.4027], ["In", 0.1507, 0.6463, 0.2779], ["O", 0.5821, 0.558, 0.4231], ["O", 0.9059, 0.4429, 0.5534], ["O", 0.5076, 0.2985, 0.8667], ["Tb", 0.6598, 0.6453, 0.3384], ["O", 0.9631, 0.4798, 0.2615], ["In", 0.6634, 0.6943, 0.4893], ["In", 0.2884, 0.934, 0.3437], ["O", 0.2121, 0.951, 0.4194], ["Tb", 0.2096, 0.1871, 0.3701], ["O", 0.9779, 0.5136, 0.6695], ["O", 0.063, 0.3268, 0.7706], ["O", 0.2861, 0.9979, 0.5281], ["O", 0.793, 0.7083, 0.7153], ["Tb", 0.369, 0.4297, 0.4685], ["O", 0.3747, 0.1087, 0.7714], ["Tb", 0.4218, 0.7092, 0.5898], ["O", 0.8719, 0.8023, 0.4864], ["In", 0.3778, 0.136, 0.4628], ["O", 0.8897, 0.2623, 0.3638], ["O", 0.1975, 0.9605, 0.6373], ["O", 0.1092, 0.7749, 0.7229], ["O", 0.0191, 0.6729, 0.4632], ["O", 0.7505, 0.2413, 0.8296], ["O", 0.1252, 0.1166, 0.703], ["O", 0.7243, 0.975, 0.2681], ["O", 0.1292, 0.5487, 0.3531], ["O", 0.0744, 0.776, 0.323], ["O", 0.5045, 0.0632, 0.3254], ["O", 0.7714, 0.0436, 0.4859], ["In", 0.0337, 0.3587, 0.3034], ["O", 0.191, 0.6765, 0.5598], ["Tb", 0.1183, 0.5048, 0.7262], ["Tb", 0.9828, 0.4728, 0.4211], ["O", 0.6487, 0.4016, 0.772], ["O", 0.9323, 0.1497, 0.8615], ["Tb", 0.7473, 0.2202, 0.5133], ["O", 0.5521, 0.0983, 0.4597], ["O", 0.8471, 0.9232, 0.6457], ["O", 0.4525, 0.8801, 0.5343], ["O", 0.5642, 0.9795, 0.7607], ["Tb", 0.2443, 0.7974, 0.4807], ["O", 0.1899, 0.5741, 0.4599], ["O", 0.7696, 0.2177, 0.7047], ["Tb", 0.4342, 0.02, 0.5952], ["O", 0.7671, 0.3537, 0.4467], ["O", 0.5199, 0.6059, 0.789], ["Tb", 0.5254, 0.8852, 0.3095], ["In", 0.6363, 0.4134, 0.4189], ["In", 0.3221, 0.1602, 0.6913], ["O", 0.0326, 0.1066, 0.5516], ["O", 0.267, 0.0895, 0.3084], ["Tb", 0.4825, 0.2385, 0.2966], ["Tb", 0.4454, 0.3868, 0.7933], ["O", 0.4984, 0.5271, 0.6159], ["O", 0.29, 0.4213, 0.3819], ["In", 0.013, 0.1519, 0.4717], ["In", 0.7227, 0.0434, 0.8239], ["In", 0.5613, 0.91, 0.4585], ["O", 0.2245, 0.2155, 0.4638], ["Tb", 0.3498, 0.8884, 0.7322], ["O", 0.6642, 0.9711, 0.3789], ["O", 0.2597, 0.5278, 0.6556], ["In", 0.1039, 0.475, 0.5349], ["H", 0.7457, 0.9771, 0.2307], ["H", 0.7024, 0.3029, 0.2171], ["H", 0.0435, 0.8187, 0.2975], ["H", 0.7046, 0.5872, 0.2315], ["H", 0.1171, 0.9571, 0.9046], ["H", 0.2575, 0.4631, 0.8782], ["H", 0.936, 0.1197, 0.8973], ["H", 0.967, 0.5503, 0.9247]]}, "structure_after_r2scan": {"lattice_angstrom": [[11.424, 0.0, 0.0], [-5.712, 9.894, 0.0], [0.0, 0.0, 24.884]], "sites_fractional": [["W", 0.0973, 0.6293, 0.0708], ["Se", 0.7616, 0.2948, 0.0032], ["Se", 0.7671, 0.2963, 0.1357], ["W", 0.2635, 0.9632, 0.0722], ["Se", 0.9308, 0.6344, 0.0056], ["Se", 0.9305, 0.6287, 0.1387], ["W", 0.0983, 0.1308, 0.0723], ["Se", 0.7649, 0.7973, 0.0042], ["Se", 0.7622, 0.7969, 0.1391], ["W", 0.2644, 0.4633, 0.0711], ["Se", 0.9314, 0.1277, 0.004], ["Se", 0.9303, 0.1316, 0.1379], ["W", 0.4296, 0.7958, 0.0712], ["Se", 0.0999, 0.464, 0.0031], ["Se", 0.0962, 0.4617, 0.1374], ["W", 0.4307, 0.2969, 0.0713], ["Se", 0.0967, 0.9638, 0.006], ["Se", 0.0977, 0.9644, 0.1401], ["W", 0.5976, 0.6306, 0.071], ["Se", 0.2638, 0.296, 0.0042], ["Se", 0.2652, 0.2984, 0.1391], ["W", 0.7628, 0.9626, 0.0711], ["Se", 0.431, 0.6302, 0.0038], ["Se", 0.4306, 0.6295, 0.1386], ["W", 0.5961, 0.1291, 0.0708], ["Se", 0.2638, 0.7979, 0.0041], ["Se", 0.2624, 0.7944, 0.1386], ["W", 0.7639, 0.4631, 0.0707], ["Se", 0.4285, 0.1288, 0.0041], ["Se", 0.4315, 0.1309, 0.1389], ["W", 0.9302, 0.7983, 0.0729], ["Se", 0.5971, 0.4633, 0.0036], ["Se", 0.5983, 0.4639, 0.1378], ["W", 0.9318, 0.2968, 0.0691], ["Se", 0.5962, 0.9623, 0.0037], ["Se", 0.5955, 0.9628, 0.1382], ["O", 0.8401, 0.003, 0.7618], ["O", 0.728, 0.0931, 0.5999], ["Tb", 0.076, 0.7731, 0.8152], ["O", 0.5081, 0.4459, 0.2894], ["O", 0.3376, 0.6951, 0.7512], ["Tb", 0.6211, 0.2004, 0.7525], ["O", 0.4865, 0.6835, 0.3255], ["O", 0.6818, 0.3459, 0.3409], ["Tb", 0.1353, 0.7313, 0.6319], ["Tb", 0.7238, 0.9986, 0.6889], ["Tb", 0.4312, 0.7627, 0.8293], ["Tb", 0.6856, 0.1786, 0.3809], ["Tb", 0.0121, 0.9086, 0.6921], ["O", 0.717, 0.5734, 0.5405], ["In", 0.3567, 0.483, 0.2944], ["In", 0.3397, 0.0872, 0.8452], ["O", 0.0114, 0.9128, 0.7854], ["Tb", 0.8849, 0.0452, 0.3383], ["In", 0.5665, 0.3905, 0.5758], ["Tb", 0.9842, 0.8203, 0.4035], ["O", 0.3737, 0.8381, 0.6417], ["O", 0.2856, 0.4638, 0.5484], ["O", 0.7699, 0.6376, 0.2572], ["Tb", 0.8038, 0.3387, 0.6312], ["O", 0.0204, 0.048, 0.4023], ["Tb", 0.7222, 0.6854, 0.6289], ["O", 0.4481, 0.2524, 0.3885], ["Tb", 0.0759, 0.1461, 0.7827], ["O", 0.3177, 0.8799, 0.8222], ["O", 0.5804, 0.7656, 0.6674], ["Tb", 0.82, 0.9823, 0.5648], ["O", 0.3484, 0.2381, 0.6043], ["In", 0.8203, 0.5021, 0.2935], ["Tb", 0.0222, 0.3949, 0.8471], ["Tb", 0.7693, 0.7804, 0.7976], ["O", 0.9976, 0.5381, 0.7931], ["O", 0.2482, 0.572, 0.8685], ["O", 0.2195, 0.5, 0.25], ["O", 0.8331, 0.5967, 0.3716], ["O", 0.9958, 0.3182, 0.4788], ["In", 0.308, 0.3904, 0.6262], ["In", 0.9189, 0.6464, 0.5294], ["O", 0.5002, 0.7022, 0.4592], ["O", 0.9209, 0.4651, 0.9074], ["In", 0.4487, 0.6071, 0.7148], ["O", 0.8454, 0.8409, 0.3445], ["O", 0.0897, 0.2143, 0.3054], ["O", 0.6708, 0.3451, 0.2346], ["O", 0.3923, 0.3841, 0.7095], ["O", 0.2622, 0.2215, 0.8291], ["O", 0.6513, 0.8636, 0.8514], ["O", 0.6286, 0.2495, 0.57], ["O", 0.8408, 0.6474, 0.8307], ["O", 0.1666, 0.9365, 0.8858], ["O", 0.5003, 0.3433, 0.4933], ["In", 0.1838, 0.0554, 0.5716], ["O", 0.9616, 0.752, 0.604], ["O", 0.4963, 0.1145, 0.6742], ["O", 0.3371, 0.8324, 0.2755], ["O", 0.653, 0.7785, 0.5594], ["Tb", 0.8459, 0.5551, 0.7264], ["Tb", 0.7418, 0.4223, 0.8545], ["O", 0.718, 0.4688, 0.6507], ["In", 0.3441, 0.6368, 0.3924], ["O", 0.3868, 0.8382, 0.3994], ["In", 0.1661, 0.6553, 0.2748], ["O", 0.5942, 0.5619, 0.4211], ["O", 0.9197, 0.4451, 0.5531], ["O", 0.5237, 0.2714, 0.8589], ["Tb", 0.67, 0.6505, 0.3368], ["O", 0.9756, 0.4892, 0.2589], ["In", 0.6784, 0.6984, 0.4869], ["In", 0.3054, 0.94, 0.3426], ["O", 0.2268, 0.9563, 0.419], ["Tb", 0.2234, 0.1955, 0.368], ["O", 0.9885, 0.5224, 0.6695], ["O", 0.0962, 0.3498, 0.7745], ["O", 0.3079, 0.0054, 0.5292], ["O", 0.8051, 0.7184, 0.7158], ["Tb", 0.3786, 0.4387, 0.4674], ["O", 0.3891, 0.1181, 0.7623], ["Tb", 0.432, 0.7063, 0.5884], ["O", 0.8859, 0.8076, 0.4824], ["In", 0.3886, 0.1398, 0.4613], ["O", 0.9031, 0.2725, 0.3601], ["O", 0.2072, 0.9657, 0.6412], ["O", 0.1203, 0.7746, 0.7245], ["O", 0.0347, 0.6769, 0.461], ["O", 0.7774, 0.2542, 0.827], ["O", 0.1403, 0.13, 0.7013], ["O", 0.7457, 0.9932, 0.2629], ["O", 0.1479, 0.5566, 0.3491], ["O", 0.0901, 0.7816, 0.3198], ["O", 0.5212, 0.0708, 0.3213], ["O", 0.7891, 0.052, 0.4832], ["In", 0.0457, 0.3668, 0.2988], ["O", 0.2032, 0.6815, 0.5584], ["Tb", 0.1308, 0.5224, 0.7282], ["Tb", 0.9998, 0.4797, 0.4174], ["O", 0.6637, 0.4094, 0.7705], ["O", 0.954, 0.1629, 0.8623], ["Tb", 0.7664, 0.2327, 0.5099], ["O", 0.567, 0.1045, 0.4592], ["O", 0.855, 0.9298, 0.6458], ["O", 0.4652, 0.8751, 0.5296], ["O", 0.5736, 0.9808, 0.7628], ["Tb", 0.262, 0.8051, 0.4793], ["O", 0.2081, 0.5794, 0.4576], ["O", 0.7848, 0.2214, 0.7032], ["Tb", 0.4779, 0.0302, 0.5902], ["O", 0.7831, 0.363, 0.4439], ["O", 0.5284, 0.6106, 0.7922], ["Tb", 0.5435, 0.8947, 0.3024], ["In", 0.6465, 0.4166, 0.4174], ["In", 0.3384, 0.168, 0.6865], ["O", 0.0415, 0.1001, 0.5503], ["O", 0.2754, 0.0896, 0.3068], ["Tb", 0.492, 0.2443, 0.2941], ["Tb", 0.4543, 0.381, 0.7939], ["O", 0.509, 0.5291, 0.6085], ["O", 0.3067, 0.4299, 0.3797], ["In", 0.0231, 0.1509, 0.4707], ["In", 0.7479, 0.0579, 0.8231], ["In", 0.5778, 0.9166, 0.4548], ["O", 0.2356, 0.2224, 0.4618], ["Tb", 0.3618, 0.9068, 0.7265], ["O", 0.6781, 0.9769, 0.3748], ["O", 0.2756, 0.537, 0.6594], ["In", 0.1168, 0.4814, 0.5323], ["H", 0.7773, 0.9957, 0.2269], ["H", 0.715, 0.2934, 0.2279], ["H", 0.0675, 0.8317, 0.2943], ["H", 0.6979, 0.5773, 0.2333], ["H", 0.1136, 0.9751, 0.8985], ["H", 0.2765, 0.5378, 0.8984], ["H", 0.9552, 0.129, 0.8977], ["H", 0.9638, 0.5526, 0.9241]]}, "definitions": "The barrier for holes is the channel's valence edge less the insulator's, and that for electrons is the insulator's conduction edge less the channel's. By our own rule, the glass's valence edge passes over one filled level for every 20 anions, which in oxides usually puts it 0.2 to 0.7 eV under the highest, and with nitrogen can put it further. Its conduction edge passes over up to as many empty levels that are spread over fewer than ten atoms.", "run_times": ["r²SCAN and HSE06 on the channel in our DFT code, 2 runs (3 to 12 atoms): 24 to 45 s each on 16 vCPUs (AMD EPYC, Intel Xeon).", "melt, quench and vibrations of the glass with PET-MAD, 6 runs (100 atoms): 1,605 to 2,419 s each on 4 vCPUs (AMD EPYC).", "r²SCAN relaxation of the glass in our DFT code, 6 runs (100 atoms): 94 to 527 s each on 16 vCPUs (AMD EPYC).", "levels of the glass in our DFT code, once with HSE06 and twice with dielectric-dependent PBE0, 6 runs (100 atoms): 306 to 399 s each on 16 vCPUs (AMD EPYC, Intel Xeon).", "melt and quench of the film with PET-MAD, 16 runs (137 atoms): 2,059 to 2,475 s each on 4 vCPUs (AMD EPYC).", "relaxation of the sheet on the film with PET-MAD and D3, 16 runs (173 atoms): 570 to 3,611 s each on 4 vCPUs (AMD EPYC).", "r²SCAN+rVV10 relaxation of the stack in our DFT code, 16 runs (173 atoms): 100 to 329 s each on 16 vCPUs (AMD EPYC, Intel Xeon)."]}